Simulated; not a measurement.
{"formula": "La2Pd2In", "space_group": "P4/mbm", "property": "relaxed structure and formation energy", "method": {"name": "r²SCAN", "program": "dft", "known_error": "On alloys and other crystals with few anions or none in our tests, it missed measured formation enthalpies by 0.05 eV per atom and volumes by 1.5% on average."}, "notes": ["A learned potential took the relaxation's first steps, and DFT finished it. No distortion of lower symmetry was looked for, except any that an order of spins or orbitals brings, so the crystal may be unstable against one.", "The hull is built from a list of measured and predicted phases of these elements, in the same method. Most of those were relaxed by a learned potential and then loosely by DFT, which in a few left the potential's cell as it was.", "In our tests the cohesive energies of 22 transition metals missed by 0.4 eV per atom on average, and a compound carries its elements' errors in proportion.", "The states at the Fermi level are averaged over about 0.1 eV."], "structure": {"cell": {"a": 7.941, "c": 3.944}, "sites": [["La", "4g", 0.177, 0.677, 0], ["Pd", "4h", 0.3726, 0.8726, 0.5], ["In", "2b", 0, 0, 0.5]], "relaxed_in": "r²SCAN", "before_relaxation": {"source": "a calculated one from the Materials Project", "space_group": "P4/mbm", "cell": {"a": 7.993, "c": 3.946}, "sites": [["La", "4g", 0.1758, 0.6758, 0], ["Pd", "4h", 0.37, 0.87, 0.5], ["In", "2b", 0, 0, 0.5]]}}, "values": {"formation_energy_eV_per_atom": -0.896, "energy_above_hull_meV_per_atom": 0, "cohesive_energy_eV_per_atom": 4.59, "band_gap_eV": 0.0, "states_at_fermi_level_per_eV_per_atom": 0.62, "unenhanced_sommerfeld_coefficient_mJ_per_K2_per_mol_of_atoms": 1.45, "density_g_per_cm3": 8.09, "volume_Å3_per_atom": 24.87, "magnetic_order": "none", "dimensions_of_bonding": 3, "is_polar": false, "nearest_neighbours_Å": {"Pd–Pd": 2.86, "La–Pd": 2.95, "Pd–In": 3.13}, "neighbours": {"La": "6 Pd (2 at 2.95 and 4 at 3.14 Å), 4 In at 3.53 Å and 3 La (2 at 3.94 and 1 at 3.98 Å)", "Pd": "1 Pd at 2.86 Å, 6 La (2 at 2.95 and 4 at 3.14 Å) and 2 In at 3.13 Å", "In": "4 Pd at 3.13 Å and 8 La at 3.53 Å"}, "shortest_distances_of_other_pairs_Å": {"In–In": 3.94}, "lowest_mixture_of_other_formulas": [{"formula": "LaPdIn", "space_group": "P-62m", "share_of_atoms": 0.6, "formation_energy_eV_per_atom": -0.886, "structure_is_from": "OQMD"}, {"formula": "LaPd", "space_group": "Cmcm", "share_of_atoms": 0.4, "formation_energy_eV_per_atom": -0.844, "structure_is_from": "the Materials Project"}], "energy_above_that_mixture_meV_per_atom": -27}, "notes_on_the_results": {"notes": ["The formation energy is relative to double hcp La, fcc Pd (ferromagnetic in r²SCAN, unlike the real metal; the moments lower it by about 10 meV per atom) and tetragonal In.", "Learned potentials relaxed some other structures of this formula and put them higher, and DFT didn't calculate them, so one may still be lower. The nearest is in space group Pbam, and is estimated to lie about 10 meV per atom higher.", "The relaxed crystal is itself among the listed phases, one from the Materials Project, and the Materials Project or the COD lists a sample in its space group.", "No lower state came from starting with parallel or opposed spins."]}, "run_times": {"relaxation_and_ground_state": ["r²SCAN single point, 9 runs (10 atoms): from 12 s (192 k-points, light settings) to 3.6 min (160 k-points, spin-polarised, light settings) on 4 vCPUs, summing to 11 min.", "r²SCAN single point, 3 runs (20 atoms, 96 k-points, spin-polarised, light settings): 18 to 65 s each on 16 vCPUs, summing to 1.7 min.", "r²SCAN relaxation (10 atoms, 160 k-points, 5 steps): 15 s on 16 vCPUs (AMD EPYC).", "r²SCAN single point with band energies (10 atoms, 180 k-points, bands at 109 k-points): 21 s on 16 vCPUs (Intel Xeon).", "Together these used 79 vCPU-minutes."]}}